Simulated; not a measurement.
{"formula": "Sr4Th3ZrN8", "space_group": "R-3m", "property": "band gap", "method": {"name": "HSE06, without phonons or spin–orbit coupling, but for the values that name the coupling", "program": "dft", "known_error": "In our tests on 150 semiconductors to which it gave 1 to 4 eV, HSE06 missed the measured gap by 0.3 eV on average, and was up to about 1 eV too narrow in ionic ones."}, "notes": ["Whether the gap is direct is left open, since the calculated cell is nearly 4 copies of a smaller one, whose bands it folds together.", "The change that spin–orbit coupling makes to the gap is from HSE06 made self-consistent with it.", "In our tests on 16 gaps under 4 eV, HSE06 with the coupling was 0.2 eV narrower than measured on average, and it can be 1 eV narrower in an ionic crystal."], "values": {"band_gap_eV": 1.44, "gap_type": null, "least_direct_gap_eV": null, "band_gap_with_spin_orbit_eV": 1.11}, "structure": {"cell": {"a": 7.282, "c": 18.12}, "sites": [["Sr", "3a", 0, 0, 0], ["Sr", "9e", 0.5, 0, 0], ["Th", "9d", 0.5, 0, 0.5], ["Zr", "3b", 0, 0, 0.5], ["N", "6c", 0, 0, 0.2371], ["N", "18h", 0.1591, 0.8409, 0.5688]], "relaxed_in": "r²SCAN", "starting_structure": "a calculated one from the Alexandria database"}, "ground_state": {"method": "r²SCAN", "program": "dft", "energy_above_hull_meV_per_atom": 38, "band_gap_eV": 0.83, "band_gap_with_spin_orbit_eV": 0.51, "magnetic_order": "none"}, "run_times": {"this_property": ["HSE06 single point, 2 runs (16 atoms): 10 s (16 k-points) and 22 s (4×4×4 k-mesh) on 16 vCPUs (Intel Xeon).", "HSE06+SOC single point (16 atoms, 16 k-points): 56 s on 16 vCPUs (Intel Xeon).", "Together these used 23 vCPU-minutes."]}}